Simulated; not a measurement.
{"formula": "In2SnS4", "space_group": "Cmcm", "property": "Mössbauer parameters", "of": {"nucleus": "119Sn"}, "method": {"name": "r²SCAN", "program": "dft", "known_error": "In our tests its isomer shifts missed 27 measured ones by 0.12 mm/s on average, and its splittings were typically a quarter off, and too large for tin(II)."}, "notes": ["The parameters are for atoms at rest. Velocities are for the γ ray of 23.87 keV. The splitting has the sign of eQVzz, for the excited level's tabulated quadrupole moment Q of −132 mb (Stone, IAEA, INDC(NDS)-0833, 2021).", "The isomer shift is against CaSnO₃ or SnO₂, from the density at the nucleus by a straight line that is fitted to the measured shifts of 27 sites. How well it ranks similar crystals hasn't been tested.", "Spin–orbit coupling is left out, which can move the gradients at and beside In and Sn. In our tests it moved some heavy elements' by next to nothing, and Bi's in Bi₂Se₃ by over half."], "caution": "The crystal's structure or ground state is in some doubt; see the notes after the results.", "structure": {"cell": {"a": 3.887, "b": 12.636, "c": 12.692}, "sites": [["In", "8f", 0, 0.3586, 0.0647], ["Sn", "4c", 0, 0.0958, 0.25], ["S", "4a", 0, 0, 0], ["S", "4c", 0, 0.447, 0.25], ["S", "8f", 0, 0.2706, 0.6166]], "relaxed_in": "r²SCAN", "starting_structure": "a calculated one from the Alexandria database"}, "values": {"sites": {"Sn": {"isomer_shift_mm_per_s": 3.88, "quadrupole_splitting_mm_per_s": -1.2, "Vzz_1e21_V_per_m2": 14.3, "asymmetry": 0.21, "Vzz_axis": "along c"}}}, "ground_state": {"method": "r²SCAN", "program": "dft", "energy_above_hull_meV_per_atom": 50, "magnetic_order": "none"}, "notes_on_the_results": {"notes": ["By Löwdin's projections, Sn's valence shell holds 1.88 s and 1.54 p electrons, of which the p orbital along the axis of Vzz holds 0.44 electrons, and the two across it 0.55 each on average. These counts move charge from anions to cations, so they compare only between sites with like neighbours, and to about 0.03 electron. In our tests an imbalance of under 0.2 electron followed the gradient poorly. In a few test crystals an s electron was worth about +3.6 mm/s of shift, and a p electron −0.4.", "The remaining notes are on the crystal's structure and ground state.", "Another structure of this formula, one built by analogy with a form of PbIn₂S₄, in space group Pnma, lies 28 meV per atom below the crystal.", "In r²SCAN, a gap as narrow as this crystal's is often half the real one, or less."]}, "run_times": {"this_property": ["r²SCAN single point with electric field gradients (14 atoms, 180 k-points): 18 s on 4 vCPUs (AMD EPYC).", "r²SCAN single point (14 atoms, 180 k-points): 27 s on 4 vCPUs (AMD EPYC).", "Together these used 3.0 vCPU-minutes."]}}